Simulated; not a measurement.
{"material": "amorphous SiO₂/largely crystalline HfO₂ with an oxide layer of 75% Ba and 25% Ge", "family": "dipole layers between amorphous silica and largely crystalline hafnia", "design": {"dopant": "Ba", "codopant": "Ge", "share": 25}, "added_cations_1e14_per_cm2": {"Ba": 5.44, "Ge": 1.81}, "method": "Learned potentials made this structure. NEP89 quenched the two films, and PET-MAD relaxed them, and then, with every mass set to 25 u, melted the middle of the stack at 5000 K, held it at 3200 K for 4.5 ps, cooled it to 1400 K in 9 ps and then to 100 K, and relaxed it. r²SCAN at 500 eV (PAW, Γ point, dipole correction) then relaxed it for up to 12 steps, towards 0.12 eV/Å. Atoms tagged 0 stayed where the potentials put them, and those tagged 2 moved as one body. The undoped stacks' and crystalline oxides' values were calculated beforehand in the DFT code, with the same PAW files. A threshold shift is the vacuum step of a blank, which is the same stack with a layer of HfO₂, less this stack's.", "check_against_measurements": "This method missed its check: for six elements, differences between mean shifts were 0.32 V off, where 0.25 was allowed and predicting no change gives 0.44. That supports a large change's direction, and not its size. The other quantities are unchecked. No measured shift was compared for Ba. No measured shift was compared for Ge.", "limits": "There is no silicon channel, gate metal or fixed charge, and the layer was put at the interface by hand. The potentials have no explicit long-range electrostatics. PET-MAD's energies favour large dipoles more than r²SCAN's do, so it probably exaggerates differences between layers. The slab's free faces can set its gap. The melt's height is fixed by an assumed volume for each oxide, which the added thickness mostly repeats.", "note": "This is one small glass. Its step scatters from glass to glass by 0.6 to 1.2 V, depending on the layer, so only the mean of many is a prediction. A state's shares are as the DFT code divides it among the atoms, and another division would give other shares.", "zero_of_the_shifts": "The blank only adds HfO₂ to HfO₂, which should shift nothing, yet its vacuum step lies 0.26 ± 0.05 V from that of the stack with no layer, for an unknown cause. So the zero of these shifts is unsure by about that much, and those from the blank were mostly more negative than the measured ones.", "threshold_shift_of_all_cells_V": {"mean": -1.152, "standard_error": 0.093, "cells": 126, "mean_from_the_stack_with_no_layer": -0.889}, "r2SCAN": {"vacuum_step_hafnia_less_silica_eV": -0.997, "slab_gap_eV": 3.802, "highest_filled_state_shares": {"Si": 0.0, "O": 0.95, "Hf": 0.05, "Ge": 0.0, "Ba": 0.0}, "lowest_empty_state_shares": {"Si": 0.01, "O": 0.49, "Hf": 0.36, "Ge": 0.14, "Ba": 0.01}, "threshold_shift_V": -0.529, "largest_force_left_eV_per_angstrom": 0.086, "dopants": {"Ba": {"effective_coordination_number": 5.69, "oxygen_bond_angstrom": 2.73, "share_of_its_oxygens_on_Si": 0.73, "share_of_its_oxygens_on_Hf": 0.35}, "Ge": {"effective_coordination_number": 4.27, "oxygen_bond_angstrom": 1.782, "share_of_its_oxygens_on_Si": 0.33, "share_of_its_oxygens_on_Hf": 0.67}}, "Si_O_Si_bridges": 39, "oxygens_on_one_Si": 18, "O_O_bonds": 0}, "structure_from_the_learned_potentials": {"cell_angstrom": [10.5, 10.5, 30.0], "elements": "Si Si O O Si O Si O Si Si O O O O O O Si O O Si O O Si O O O O O Si O O O O Si O O Si Si O O Si O Si Si O O Si Si O O O O O O Si O O O O O O O Si O O Si O Si Si O O Si O O O Hf Hf O Hf Hf O Hf Hf O O O O O O Hf O O O O O O O O O Hf Hf O O O Hf Hf O O O Hf O O O O Hf O Hf O O Hf Hf O Hf Hf Hf Hf O O O O O Hf O Hf O O O O O Hf O O O Hf O O O O Ge Ba Ba O O Ba O Ba Ba O Ge O O Ba", "tags": "101011110001111000100001101100000001100111100011101010011100011000010001112212221112122122111221222121121112122221211122121121211122221121211122111111111111111111", "positions_angstrom": [[4.896, 2.768, 11.483], [3.743, 7.962, 6.367], [0.649, 3.676, 18.83], [6.683, 7.696, 8.262], [9.867, 5.181, 10.967], [1.352, 7.964, 9.645], [5.095, 10.19, 14.857], [2.739, 5.654, 9.478], [7.82, 4.75, 7.42], [2.595, 2.684, 7.696], [5.491, 1.182, 6.533], [4.689, 3.379, 15.279], [9.748, 10.169, 16.588], [5.386, 0.243, 16.366], [5.869, 9.832, 10.704], [7.615, 5.301, 8.938], [2.109, 6.927, 8.676], [10.08, 1.79, 8.532], [6.428, 6.67, 10.736], [6.416, 6.373, 9.146], [4.412, 10.348, 8.495], [3.906, 3.559, 8.015], [4.159, 0.345, 6.959], [0.114, 5.739, 12.332], [6.254, 9.66, 13.903], [9.396, 4.462, 7.256], [6.347, 2.512, 12.079], [4.307, 1.43, 10.683], [6.806, 7.455, 6.65], [1.114, 6.364, 7.544], [6.284, 1.548, 9.029], [2.072, 2.208, 9.132], [2.573, 7.153, 5.514], [4.028, 4.717, 9.136], [5.128, 5.672, 8.483], [0.073, 3.981, 10.136], [10.164, 8.032, 9.763], [6.64, 1.864, 7.464], [7.368, 5.939, 6.394], [3.846, 3.046, 12.717], [1.259, 8.85, 14.166], [8.336, 4.836, 11.538], [9.714, 6.683, 13.346], [9.496, 8.738, 6.722], [3.752, 9.564, 6.066], [1.523, 3.654, 7.023], [3.823, 2.497, 14.224], [0.474, 2.413, 9.764], [4.622, 4.071, 10.498], [0.493, 5.216, 5.327], [8.2, 1.831, 17.235], [6.892, 3.44, 7.187], [10.43, 2.107, 15.915], [9.544, 8.254, 8.283], [1.056, 6.641, 5.952], [9.221, 5.836, 14.607], [9.905, 9.176, 10.803], [0.277, 1.559, 11.074], [3.296, 7.754, 7.931], [2.926, 1.389, 6.805], [8.011, 1.134, 7.066], [4.195, 0.897, 14.178], [9.088, 1.1, 16.06], [10.473, 7.84, 5.769], [5.292, 7.533, 6.034], [9.605, 1.288, 7.038], [10.063, 10.273, 6.657], [5.287, 0.461, 9.763], [0.107, 3.94, 6.319], [7.954, 8.522, 6.18], [10.096, 2.412, 5.93], [7.336, 6.066, 11.991], [3.395, 0.704, 19.862], [5.704, 9.494, 20.989], [1.959, 4.015, 22.856], [8.679, 0.514, 24.238], [2.103, 2.44, 19.358], [4.678, 7.519, 22.663], [3.432, 0.516, 24.248], [6.093, 2.265, 23.138], [2.349, 8.541, 13.06], [3.361, 7.599, 16.472], [7.402, 1.899, 19.017], [9.93, 4.018, 22.652], [8.856, 2.351, 20.314], [9.929, 0.516, 22.656], [4.728, 2.269, 24.614], [6.064, 5.698, 20.962], [4.678, 0.519, 22.66], [0.846, 5.766, 23.138], [2.459, 5.749, 16.853], [8.976, 5.432, 19.589], [0.979, 10.5, 14.119], [9.927, 7.517, 22.653], [1.958, 7.518, 22.858], [7.705, 5.576, 17.122], [9.976, 2.268, 24.612], [7.536, 9.267, 24.662], [7.536, 5.762, 24.667], [6.909, 9.096, 19.429], [6.093, 9.266, 23.14], [0.291, 9.222, 20.99], [4.882, 5.18, 18.595], [2.286, 2.266, 24.673], [10.04, 7.384, 20.404], [10.069, 0.562, 20.516], [3.5, 2.49, 17.783], [2.287, 9.266, 24.673], [6.727, 3.722, 19.147], [3.431, 7.516, 24.25], [7.208, 0.516, 22.846], [4.678, 4.023, 22.662], [1.958, 0.516, 22.86], [3.157, 3.698, 20.323], [0.846, 2.265, 23.142], [0.801, 2.205, 21.028], [5.074, 4.109, 20.42], [4.228, 8.807, 15.132], [9.978, 9.262, 24.612], [8.682, 7.512, 24.239], [10.074, 4.053, 20.477], [7.535, 2.263, 24.661], [0.861, 9.503, 17.581], [7.026, 5.903, 18.878], [0.845, 9.265, 23.141], [3.966, 0.472, 17.711], [7.208, 4.016, 22.848], [1.538, 8.364, 15.749], [0.612, 5.777, 21.018], [8.39, 10.472, 19.493], [7.205, 7.514, 22.854], [3.431, 4.016, 24.249], [9.977, 5.763, 24.609], [8.681, 4.013, 24.237], [0.205, 7.893, 18.544], [8.074, 7.697, 20.118], [4.728, 5.766, 24.624], [2.261, 2.628, 14.696], [2.285, 5.766, 24.669], [4.065, 4.604, 16.889], [0.818, 0.553, 18.915], [3.131, 9.033, 17.885], [4.73, 9.268, 24.619], [6.091, 5.763, 23.145], [8.345, 1.13, 14.663], [6.303, 7.793, 18.136], [8.372, 7.238, 12.518], [2.181, 0.46, 16.561], [4.876, 0.57, 20.766], [7.103, 7.421, 15.466], [1.919, 10.299, 11.078], [6.314, 5.816, 13.181], [5.796, 2.106, 20.958], [7.278, 3.561, 14.28], [10.363, 8.1, 13.811], [10.297, 5.258, 16.919], [4.752, 8.042, 12.383], [9.76, 6.487, 10.04], [1.333, 1.292, 15.271], [5.781, 0.489, 18.941], [4.811, 6.246, 16.04], [8.133, 0.139, 12.121]]}, "structure_after_r2SCAN": {"cell_angstrom": [10.5, 10.5, 30.0], "elements": "Si Si O O Si O Si O Si Si O O O O O O Si O O Si O O Si O O O O O Si O O O O Si O O Si Si O O Si O Si Si O O Si Si O O O O O O Si O O O O O O O Si O O Si O Si Si O O Si O O O Hf Hf O Hf Hf O Hf Hf O O O O O O Hf O O O O O O O O O Hf Hf O O O Hf Hf O O O Hf O O O O Hf O Hf O O Hf Hf O Hf Hf Hf Hf O O O O O Hf O Hf O O O O O Hf O O O Hf O O O O Ge Ba Ba O O Ba O Ba Ba O Ge O O Ba", "tags": "101011110001111000100001101100000001100111100011101010011100011000010001112212221112122122111221222121121112122221211122121121211122221121211122111111111111111111", "positions_angstrom": [[4.887, 2.751, 11.466], [3.743, 7.962, 6.367], [0.699, 3.414, 18.748], [6.683, 7.696, 8.262], [9.882, 5.146, 10.924], [1.357, 7.965, 9.643], [5.114, 10.016, 14.773], [2.742, 5.657, 9.475], [7.82, 4.75, 7.42], [2.595, 2.684, 7.696], [5.491, 1.182, 6.533], [4.764, 3.171, 15.224], [9.791, 9.969, 16.502], [5.414, 0.075, 16.273], [5.863, 9.813, 10.682], [7.615, 5.301, 8.938], [2.109, 6.927, 8.676], [10.08, 1.79, 8.532], [6.446, 6.633, 10.738], [6.416, 6.373, 9.146], [4.412, 10.348, 8.495], [3.906, 3.559, 8.015], [4.159, 0.345, 6.959], [0.138, 5.665, 12.291], [6.274, 9.489, 13.822], [9.396, 4.462, 7.256], [6.34, 2.497, 12.055], [4.304, 1.424, 10.655], [6.806, 7.455, 6.65], [1.114, 6.364, 7.544], [6.284, 1.548, 9.029], [2.072, 2.208, 9.132], [2.573, 7.153, 5.514], [4.028, 4.717, 9.136], [5.128, 5.672, 8.483], [0.097, 3.97, 10.084], [10.171, 8.018, 9.759], [6.64, 1.864, 7.464], [7.368, 5.939, 6.394], [3.825, 2.961, 12.698], [1.268, 8.695, 14.102], [8.357, 4.763, 11.479], [9.721, 6.568, 13.319], [9.496, 8.738, 6.722], [3.752, 9.564, 6.066], [1.523, 3.654, 7.023], [3.861, 2.329, 14.173], [0.486, 2.4, 9.758], [4.61, 4.068, 10.502], [0.493, 5.216, 5.327], [8.238, 1.602, 17.178], [6.892, 3.44, 7.187], [10.461, 1.917, 15.866], [9.544, 8.254, 8.283], [1.056, 6.641, 5.952], [9.24, 5.684, 14.558], [9.909, 9.146, 10.814], [0.271, 1.558, 11.071], [3.296, 7.754, 7.931], [2.926, 1.389, 6.805], [8.011, 1.134, 7.066], [4.219, 0.724, 14.07], [9.124, 0.9, 15.991], [10.473, 7.84, 5.769], [5.292, 7.533, 6.034], [9.605, 1.288, 7.038], [10.063, 10.273, 6.657], [5.289, 0.455, 9.755], [0.107, 3.94, 6.319], [7.954, 8.522, 6.18], [10.096, 2.412, 5.93], [7.341, 5.959, 11.969], [3.45, 0.439, 19.788], [5.759, 9.204, 20.9], [2.018, 3.732, 22.76], [8.738, 0.231, 24.142], [2.151, 2.177, 19.278], [4.736, 7.237, 22.566], [3.491, 0.234, 24.151], [6.152, 1.983, 23.041], [2.336, 8.38, 12.979], [3.384, 7.381, 16.382], [7.439, 1.63, 18.953], [9.989, 3.736, 22.555], [8.904, 2.084, 20.234], [9.988, 0.234, 22.559], [4.787, 1.987, 24.518], [6.136, 5.416, 20.87], [4.737, 0.237, 22.563], [0.905, 5.484, 23.041], [2.492, 5.536, 16.78], [9.033, 5.167, 19.477], [1.029, 10.349, 14.057], [9.986, 7.235, 22.556], [2.017, 7.236, 22.761], [7.718, 5.293, 17.01], [10.035, 1.986, 24.516], [7.595, 8.984, 24.565], [7.594, 5.479, 24.57], [6.96, 8.827, 19.334], [6.152, 8.984, 23.043], [0.342, 8.945, 20.896], [4.942, 4.93, 18.51], [2.344, 1.984, 24.577], [10.087, 7.114, 20.308], [10.113, 0.291, 20.428], [3.536, 2.247, 17.7], [2.346, 8.984, 24.576], [6.777, 3.456, 19.06], [3.49, 7.234, 24.153], [7.267, 0.233, 22.75], [4.737, 3.741, 22.566], [2.017, 0.234, 22.763], [3.214, 3.421, 20.233], [0.904, 1.983, 23.045], [0.855, 1.933, 20.936], [5.129, 3.841, 20.327], [4.253, 8.628, 15.053], [10.036, 8.98, 24.516], [8.741, 7.23, 24.142], [10.117, 3.787, 20.382], [7.594, 1.981, 24.564], [0.889, 9.261, 17.499], [7.077, 5.64, 18.78], [0.903, 8.983, 23.044], [4.002, 0.234, 17.633], [7.267, 3.734, 22.751], [1.571, 8.164, 15.658], [0.655, 5.505, 20.918], [8.438, 10.206, 19.412], [7.264, 7.232, 22.758], [3.49, 3.733, 24.152], [10.036, 5.481, 24.513], [8.74, 3.731, 24.14], [0.219, 7.64, 18.434], [8.12, 7.432, 20.026], [4.787, 5.484, 24.527], [2.308, 2.453, 14.681], [2.344, 5.484, 24.572], [4.101, 4.392, 16.812], [0.867, 0.282, 18.842], [3.147, 8.801, 17.796], [4.789, 8.986, 24.522], [6.15, 5.481, 23.049], [8.373, 0.968, 14.6], [6.367, 7.538, 18.026], [8.372, 7.122, 12.512], [2.21, 0.242, 16.499], [4.941, 0.281, 20.672], [7.115, 7.229, 15.391], [1.903, 10.297, 11.141], [6.319, 5.675, 13.144], [5.858, 1.822, 20.862], [7.341, 3.438, 14.284], [10.349, 7.985, 13.784], [10.339, 5.008, 16.85], [4.731, 7.926, 12.324], [9.772, 6.471, 10.023], [1.373, 1.115, 15.236], [5.825, 0.208, 18.856], [4.834, 6.036, 15.958], [8.09, 0.09, 12.064]]}, "run_times": ["melt and quench of 2 cells with the learned potential PET-MAD, 64 runs (162 atoms): 2,371 to 5,927 s each on 4 vCPUs (AMD EPYC, Intel Xeon).", "r²SCAN relaxation, 126 runs (162 atoms): 121 to 983 s each on 16 vCPUs (AMD EPYC, Intel Xeon).", "HSE06 single point, 4 runs (162 atoms): 377 to 1,024 s each on 16 vCPUs (AMD EPYC, Intel Xeon).", "r²SCAN relaxation (162 atoms): 635 s on 16 vCPUs (AMD EPYC)."]}